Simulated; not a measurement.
{"formula": "BaSrAsH", "space_group": "P6_3mc", "property": "spin–orbit splittings at the band edges", "method": {"name": "r²SCAN with spin–orbit coupling", "program": "dft", "known_error": "In our tests on 11 semiconductors with no atom heavier than tellurium, r²SCAN's split-off energies were typically 5% under the measured ones (in Carrier and Wei, arXiv:cond-mat/0403409), while its gaps are usually too narrow, and its spin splittings have had only one test against measurement (Sakano et al., arXiv:1205.3005)."}, "notes": ["The bands, and so the gap, were made self-consistent with spin–orbit coupling, with no atom moved.", "Coordinates of k are in the reciprocal axes of the conventional cell.", "The remaining notes are on the crystal's structure and ground state.", "The gap in r²SCAN+rVV10 is typically 20 to 30% too narrow, by our tests."], "structure": {"cell": {"a": 5.133, "c": 10.468}, "sites": [["Ba", "2b", "1/3", "2/3", 0], ["Sr", "2a", 0, 0, 0.234], ["As", "2b", "1/3", "2/3", 0.6791], ["H", "2a", 0, 0, 0.4739]], "relaxed_in": "r²SCAN+rVV10", "starting_structure": "a calculated one from the Alexandria database"}, "values": {"r²SCAN_gap_without_the_coupling_eV": 2.07, "r²SCAN_gap_with_the_coupling_eV": 2.02, "valence_top_at": "near k = (0.17, 0.08, 0)", "conduction_bottom_at": "near k = (0.37, 0.25, 0)", "valence_spin_splitting_meV": 70, "conduction_spin_splitting_meV": 23}, "ground_state": {"method": "r²SCAN+rVV10", "program": "dft", "energy_above_hull_meV_per_atom": 74, "magnetic_order": "none"}, "notes_on_the_results": {"notes": ["Without the coupling, neither edge is a threefold level that lies clear of the other bands, so no split-off energy is given.", "Spins at the valence edge: the band's two branches lie 70 meV apart. The edge is a valley away from the k-points at which time reversal makes them meet, so it has no linear coefficient. Of such points the band comes nearest to the edge at Γ, 57 meV lower, near which its branches part by 2αk, with α of 0.26 eV Å across [0 0 1] and next to nothing along it.", "Spins at the conduction edge: the band's two branches lie 23 meV apart. The edge is a valley away from the k-points at which time reversal makes them meet, so it has no linear coefficient. Of such points the band comes nearest to the edge at M, 141 meV higher, near which its branches part by 2αk, with α of 0.06 eV Å across [0 0 1] and next to nothing along it."]}, "run_times": {"this_property": ["r²SCAN single point, 2 runs (8 atoms): 8 s (75 k-points) and 14 s (256 k-points) on 4 vCPUs (Intel Xeon).", "r²SCAN single point with band energies, 4 runs (8 atoms, 75 k-points): from 8 s (bands at 4 k-points) to 27 s (bands at 27 k-points) on 4 vCPUs (Intel Xeon), summing to 67 s.", "r²SCAN+SOC single point with band energies (8 atoms, 75 k-points, with a search for the band edges over many further k-points): 24 s on 16 vCPUs (Intel Xeon).", "Together these used 12 vCPU-minutes."]}}